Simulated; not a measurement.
{"formula": "Sc5GeS4", "space_group": "I4/m", "property": "barrier to an atom's migration", "of": {"atom": "S", "mechanism": "vacancy", "path": "the easiest that leads in all three directions"}, "method": {"name": "r²SCAN in a supercell, on paths from nudged elastic bands in the learned potential PET-MAD", "program": "The DFT code, with UPET 0.3.1 and ASE 3.30 for the paths", "known_error": ""}, "notes": ["The barrier is the least energy, above the lowest form of one isolated vacancy, at which the hops that were found join into one network in three directions. The energy to make the vacancy, its binding to other defects, and zero-point motion are left out.", "The supercell has 80 atoms and repeats every 11.8 Å, with the crystal's lattice held. The vacancy is neutral, since the crystal is a metal.", "The potential's own figures and the size corrections come from structures that the learned potential PET-MAD relaxed and DFT didn't. The potential was trained on r²SCAN.", "Each energy has its own size correction, for the strain between the defect and its periodic copies, which the potential finds in a cell of 320 atoms.", "The limiting hop is that of DFT's path, and needn't be the one that sets the potential's own barrier.", "The search follows a limited number of forms and hops, and can miss a lower path.", "Fixed settings of the search for hops, unless a run says otherwise: BFGS relaxes the defect's forms to 0.015 eV/Å or for 150 steps, whichever comes first. Each hop is first relaxed halfway along, in up to 5 of the roomiest ways past the atoms in between. Only hops that may bear on a barrier, and a few more, get a band, by one of those ways. Another way gets one only if its middle lies below that band's top, so a lower way can be missed. A band starts with 5 to 9 images between its ends, and has springs of 1 eV/Å² and the improved tangent. FIRE moves it to 0.3 eV/Å or for 25 steps, and then, with its top image climbing and looser limits for the others, to 0.04 eV/Å or for 80 steps. A band that passes a resting place is split there. A top image that hasn't settled is then moved on its own, by BFGS. A hop is given up if its ends relax to other places, if over 0.12 eV/Å is left on its top image, or if an atom jumps over 2.2 Å between images. In a larger cell BFGS relaxes each form and saddle to 0.01 eV/Å or for 110 steps, with a saddle kept from moving along its unstable mode, or along its band if none is found. It counts as lost there if its fastest atom's distance to one of its 4 nearest neighbours changes by over 0.3 Å. Any band still running 120 minutes into the search is stopped, and so is any relaxation at 180 minutes.", "Fixed settings of the denser bands in PET-MAD: up to 12 hops that still have no saddle, and may decide the easiest path or the barrier that was asked for, get such bands from two starts, and keep the lower. Those have 7 to 35 images between their ends, whatever number the run has set, and springs of 5 eV/Å². FIRE moves them whole for up to 250 steps, and only then do their top images climb, by BFGS. They are given up 220 minutes into the search, and in this potential the search's other two limits on time are 180 minutes longer than usual.", "Fixed settings of DFT's correction of a hop: it takes up to 10 quasi-Newton steps, which start from the potential's force constants and move no atom over 0.2 Å. They end once the next is predicted to change the energy by under 0.02 eV, or 0.06 after the last that is allowed, and that change is added. A saddle whose first forces reach 0.15 eV/Å (rms) is also tested by a step off it, if any step is left."], "values": {"barrier_in_all_three_directions_eV": 3.14, "hops_calculated_in_DFT": [{"between": "two S sites", "length_Å": 3.72, "saddle_above_the_lowest_form_eV": 2.98}, {"between": "two S sites", "length_Å": 3.74, "saddle_above_the_lowest_form_eV": 3.14}, {"between": "two S sites", "length_Å": 3.75, "direction": "along ⟨120⟩", "saddle_above_the_lowest_form_eV": 3.29}], "neighbours_of_the_moving_atom": {"at_the_limiting_saddle": "2 Sc at 2.32 Å, 4 more Sc at 2.97 to 3.06 Å and 2 Ge at 3.28 Å", "nearest_other_atom_there": "S at 3.30 Å", "nearest_Sc_there_had_they_not_moved": "1.87 Å", "nearest_Sc_when_it_is_on_its_lattice_site": "6 at 2.64 Å"}, "size_correction_in_the_barrier_eV": -0.02, "by_the_learned_potential_alone": {"barrier_in_all_three_directions_eV": 2.97, "energies_along_the_limiting_hop_without_size_correction_eV": [0.0, 0.47, 1.61, 2.52, 2.91, 2.62, 1.75, 0.56, 0.0], "limiting_hop_bows_by_Å": 0.0}}, "structure": {"cell": {"a": 8.351, "c": 5.269}, "sites": [["Sc", "2a", 0, 0, 0], ["Sc", "8h", 0.2007, 0.4003, 0], ["Ge", "2b", 0, 0, 0.5], ["S", "8h", 0.0998, 0.6986, 0]], "relaxed_in": "r²SCAN", "starting_structure": "a calculated one from the Alexandria database"}, "ground_state": {"method": "r²SCAN", "program": "dft", "energy_above_hull_meV_per_atom": 5, "magnetic_order": "none"}, "notes_on_the_results": {"notes": ["On the potential's vacancy and saddle, r²SCAN found forces of 0.10 eV/Å (rms). Relaxing them in r²SCAN moved atoms by up to 0.12 Å. That took 1 step for the vacancy and 1 step for the saddle.", "Of 7 candidate hops, the potential has a finished band for 4. The search dropped 3 of the 7 beforehand, for lying over about 5 eV halfway or for sliding to another resting place. With no correction for the cell's size, it has the limiting hop's top at 2.91 eV. The lowest hop that this calculation left to the potential is one of 3.71 Å along ⟨120⟩, with its top at 3.05 eV.", "The easiest path, which crosses the crystal along c, takes 2.98 eV, by a calculation that rests partly on structures which only the potential relaxed.", "In the supercell the potential has 2.91 eV for the saddle that limits its own easiest path, and on the same structures, with no atom moved, a second potential, PET-OMat, has 2.67 eV."]}, "run_times": {"this_property": ["The learned potential PET-MAD, relaxations and nudged elastic bands for a vacancy's hops, then single points of the smaller cell in PET-OMat (79 atoms, at least 4 paths, minima and saddles relaxed again with 319 atoms): 3.9 min on 16 vCPUs (AMD EPYC).", "The learned potential PET-MAD, finite-difference Hessian to precondition DFT's steps, 4 runs (79 atoms): 65 to 83 s each on 4 vCPUs (AMD EPYC), summing to 5.0 min.", "r²SCAN single point, 8 runs (79 atoms, 36 k-points): 81 s to 3.6 min each on 16 vCPUs (AMD EPYC), summing to 15 min.", "Together these used 5.5 vCPU-hours."]}}